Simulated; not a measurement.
{"formula": "Li3Ag(NO3)4", "space_group": "R32", "property": "spin–orbit splittings at the band edges", "method": {"name": "r²SCAN with spin–orbit coupling", "program": "dft", "known_error": "In our tests on 11 semiconductors with no atom heavier than tellurium, r²SCAN's split-off energies were typically 5% under the measured ones (in Carrier and Wei, arXiv:cond-mat/0403409), while its gaps are usually too narrow, and its spin splittings have had only one test against measurement (Sakano et al., arXiv:1205.3005)."}, "notes": ["The bands, and so the gap, were made self-consistent with spin–orbit coupling, with no atom moved.", "Coordinates of k are in the reciprocal axes of the conventional cell.", "The remaining notes are on the crystal's structure and ground state.", "r²SCAN puts Cu's and Ag's filled d levels too high, so such a compound's gap is typically 0.8 to 1.5 eV too narrow, and can close."], "structure": {"cell": {"a": 9.645, "c": 7.784}, "sites": [["Li", "9d", 0.5349, 0, 0], ["Ag", "3a", 0, 0, 0], ["N", "3b", 0, 0, 0.5], ["N", "9e", 0.4622, 0, 0.5], ["O", "9e", 0.5917, 0, 0.5], ["O", "9e", 0.8703, 0, 0.5], ["O", "18f", -0.0003, 0.2046, 0.8146]], "relaxed_in": "r²SCAN", "starting_structure": "a calculated one from the Alexandria database"}, "values": {"r²SCAN_gap_without_the_coupling_eV": 2.68, "r²SCAN_gap_with_the_coupling_eV": 2.6, "valence_top_at": "near k = (0, 0.97, 0.11)", "conduction_bottom_at": "zone-boundary point k = (0, 1, 0.5)", "valence_spin_splitting_meV": 110, "conduction_spin_splitting_meV": 0, "conduction_spin_splitting_coefficient_α_eV_Å": "under 0.05"}, "ground_state": {"method": "r²SCAN", "program": "dft", "energy_above_hull_meV_per_atom": 10, "magnetic_order": "none"}, "notes_on_the_results": {"notes": ["Without the coupling, neither edge is a threefold level that lies clear of the other bands, so no split-off energy is given.", "Spins at the valence edge: the band's two branches lie 106 meV apart, with their spins along [0 0 1]. The edge is a valley away from the k-points at which time reversal makes them meet, so it has no linear coefficient. Of such points the band comes nearest to the edge at the zone-boundary point k = (0, 1, 0.5), 58 meV lower, near which its branches part by 2αk, with α of 0.36 eV Å along [0 0 1] and next to nothing across it.", "Spins at the conduction edge: the band's two branches lie within 1 meV of each other. Near the zone-boundary point k = (0, 1, 0.5) they have no splitting that is linear in k, or one with a coefficient under 0.05 eV Å. The fit gives about 0.007, which is too small to be resolved here."]}, "run_times": {"this_property": ["r²SCAN+SOC single point with band energies (20 atoms, 54 k-points, with a search for the band edges over many further k-points): 39 s on 16 vCPUs (Intel Xeon)."]}}